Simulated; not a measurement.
{"material": "amorphous Hf₇₉Ti₂₁ oxide", "nominal_atomic_percent": {"Hf": 26.33, "O": 66.67, "Ti": 7.0}, "how_its_cells_were_made": "The learned potential PET-MAD-S 1.6 cooled 6 melts of about 100 atoms (starting temperature 4100 to 4400 K) at 91 to 97 K/ps, with its pressure corrected to DFT's, to 45% of their starting temperature, and then to 300 K in a few ps. VASP, in r²SCAN+rVV10 without spin, then relaxed each glass's atoms and volume at 0 K. Springs kept the hot anions from pairing. So fast a quench leaves more disorder than a real glass has, and the composition may really crystallise or unmix.", "cell": "Number 4 of 6. One cell's values scatter about the glass's.", "atoms_in_the_cell": {"Hf": 27, "O": 68, "Ti": 7}, "structure": {"method": "A learned potential's quench, last relaxed in r²SCAN+rVV10 by our DFT code.", "cubic_cell_side_angstrom": 10.749, "positions_angstrom": {"Hf": [[5.56, 4.65, 10.61], [0.82, 10.31, 3.14], [0.98, 1.5, 8.51], [3.84, 9.12, 1.75], [5.73, 9.93, 8.25], [3.55, 5.65, 2.24], [2.26, 4.74, 9.25], [1.34, 5.66, 5.64], [8.29, 8.15, 7.18], [9.77, 0.73, 0.2], [6.98, 4.08, 7.55], [4.8, 2.17, 2.62], [10.04, 7.63, 0.26], [4.15, 2.25, 7.94], [4.52, 4.65, 5.28], [7.34, 9.38, 1.06], [2.45, 8.56, 9.19], [8.51, 1.59, 3.21], [6.54, 1.3, 5.63], [9.49, 3.89, 10.42], [9.57, 7.83, 3.57], [6.32, 8.26, 4.15], [4.88, 6.8, 7.73], [0.85, 9.64, 6.3], [3.05, 0.85, 0.15], [6.43, 1.47, 10.55], [8.96, 4.81, 4.68]], "O": [[3.46, 9.59, 10.53], [8.04, 8.97, 2.92], [8.36, 2.15, 10.35], [4.17, 8.75, 8.09], [5.89, 10.27, 4.57], [6.56, 8.03, 8.14], [2.07, 10.59, 5.03], [4.07, 1.38, 4.35], [7.56, 1.87, 7.4], [5.66, 5.82, 1.48], [9.15, 3.43, 3.25], [4.82, 0.46, 6.77], [3.46, 6.11, 6.27], [2.75, 2.34, 9.51], [1.68, 4.63, 2.21], [3.55, 4.78, 0.18], [2.42, 6.29, 3.96], [7.79, 4.69, 0.5], [0.03, 3.94, 5.61], [4.88, 0.54, 1.28], [9.27, 9.57, 0.21], [4.43, 4.02, 3.34], [3.15, 6.63, 8.98], [9.79, 0.84, 8.82], [7.99, 8.09, 5.22], [2.52, 3.93, 5.35], [5.77, 2.95, 1.0], [2.37, 1.96, 7.0], [6.57, 2.02, 3.67], [2.38, 10.53, 1.95], [5.01, 8.17, 5.84], [1.06, 1.97, 3.78], [8.71, 4.36, 8.59], [9.52, 6.5, 1.9], [10.12, 0.61, 2.3], [7.34, 10.22, 7.02], [1.67, 10.13, 8.11], [4.86, 6.54, 3.96], [7.72, 7.49, 0.45], [0.95, 5.7, 7.68], [7.74, 3.73, 5.71], [0.06, 1.2, 6.54], [10.46, 5.64, 10.2], [1.03, 8.02, 10.34], [3.66, 9.07, 3.82], [10.44, 6.32, 4.65], [6.72, 10.22, 10.02], [8.52, 0.94, 5.09], [1.78, 7.91, 6.02], [3.14, 7.38, 1.46], [9.41, 7.5, 8.85], [7.69, 0.69, 1.46], [6.03, 5.59, 8.94], [7.74, 6.14, 3.58], [0.14, 8.64, 2.2], [5.74, 8.64, 2.11], [2.89, 2.31, 1.61], [9.73, 9.57, 7.11], [5.93, 3.04, 9.13], [0.48, 3.41, 9.05], [10.64, 2.75, 0.9], [3.66, 4.24, 8.03], [10.52, 9.35, 4.59], [8.87, 6.14, 6.76], [1.03, 0.64, 10.46], [4.73, 0.81, 9.34], [5.95, 5.53, 6.44], [5.32, 2.98, 6.31]], "Ti": [[1.24, 2.55, 5.51], [7.6, 6.09, 1.66], [1.24, 2.97, 2.16], [9.91, 5.84, 8.26], [8.99, 0.65, 7.13], [3.46, 7.54, 4.93], [4.02, 10.56, 5.09]]}}, "density": {"method": "The volume that VASP's r²SCAN+rVV10 gave after the learned potential's quench.", "known_error": "It was 4% from the measured density (root mean square) in 45 oxide glasses and dense films.", "g_per_cm3": 8.34}, "thermal_conductivity": {"method": "Calculated by the harmonic theory of Allen and Feldman, in r²SCAN+rVV10 without spin, by our plane-wave PAW DFT code. That relaxed the cell's atoms again at its volume, to 0.003 eV/Å, and found its force constants by perturbation theory, at 500 eV and Γ. They were interpolated to 4×4×4 wavevectors, with the long-ranged forces of the Born charges. A mode's diffusivity sums its couplings to the others by the heat flux, and we gave that sum's delta function a Gaussian's standard deviation of 1.1 meV, which is four spacings of the lower half of the modes. The modes have Bose–Einstein statistics, and the structure is frozen at every temperature. Anharmonicity, the long free paths of sound waves, any electrons' heat and a film's interfaces are left out.", "known_error": "It usually reads low, and it failed its check on films. For about 55 bulk oxide glasses at room temperature, it gave a median 0.8 of the measured value, and 0.65 to 1.1 for eight in ten. About a quarter of those were measured as diffusivities, which we multiplied by our own heat capacities. For 19 oxide and nitride films the median was 0.8 too, but that range was 0.5 to 1.6, and it predicted the changes between one laboratory's films no better than assuming none. In–Zn and In–Ga–Zn oxides read 0.45 to 0.75, and no oxide of Hf or Zr could be checked. Other temperatures are nearly unchecked, and the cold values can be much lower still, as Si₃N₄'s was at 100 K.", "at_300_k_w_per_m_k": 0.813, "along_x_y_and_z_at_300_k_w_per_m_k": [0.796, 0.833, 0.811], "by_temperature_w_per_m_k": {"100 K": 0.395, "150 K": 0.546, "200 K": 0.664, "250 K": 0.75, "300 K": 0.813, "400 K": 0.893, "500 K": 0.938, "600 K": 0.965}}, "dielectric_response": {"method": "Perturbation theory in r²SCAN+rVV10 by our DFT code, on a shifted 2×2×2 mesh, with the ions' part from the harmonic modes at Γ. One soft mode can dominate that part in a cell.", "known_error": "These weren't themselves checked against measurements. In 356 oxide cells both constants were a median 2% above those of a method in VASP, whose static constant erred by about 25% against measured oxides. That one was 1.6 to 1.8 times too high for five of nine films with much La or Zr, and only 0.4 to 0.6 of the four highest measured constants, those of Nb₂O₅, SrTa₂O₆, LaLuO₃ and a bismuth borate.", "electronic_dielectric_constant": 4.54, "static_dielectric_constant": 22.1, "mean_born_charges_e": {"Hf": 5.12, "O": -2.51, "Ti": 4.68}}, "run_times": ["r²SCAN+rVV10 relaxation, perturbation theory with a field and Allen–Feldman sums in our DFT code (102 atoms): 876 s on 16 vCPUs (AMD EPYC)."]}